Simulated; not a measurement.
{"formula": "MnAgAu4Al2", "space_group": "R-3m", "property": "altermagnetism and spin splitting", "method": {"name": "r²SCAN", "program": "dft", "known_error": "Its classing of a given order agreed with a second analysis for all 137 antiferromagnets in our tests, so it is as sure as the calculated order and structure."}, "notes": ["The values leave out spin–orbit coupling.", "The remaining notes are on the crystal's structure and ground state.", "r²SCAN can give a metal moments that are too large, or that the real one lacks, and can choose the wrong order."], "structure": {"cell": {"a": 4.524, "c": 22.236}, "sites": [["Mn", "3a", 0, 0, 0], ["Ag", "3b", 0, 0, 0.5], ["Au", "6c", 0, 0, 0.1203], ["Au", "6c", 0, 0, 0.3701], ["Al", "6c", 0, 0, 0.2483]], "relaxed_in": "r²SCAN", "starting_structure": "a calculated one from the Alexandria database"}, "values": {"is_altermagnet": false, "largest_spin_moment_within_a_sphere_μB": 4.04}, "ground_state": {"method": "r²SCAN", "program": "dft", "energy_above_hull_meV_per_atom": 38, "magnetic_order": "antiferromagnetic"}, "notes_on_the_results": {"notes": ["In the calculated order, spins are parallel out to 7.84 Å, and opposed in all of the Mn–Mn pairs at 7.86 Å and in none at 9.05 Å. The real crystal's pattern can be another.", "It isn't an altermagnet, since a translation takes one spin's atoms to the other's, which makes the two spins' bands the same at every k-point. None of the orders that were searched is one."]}}